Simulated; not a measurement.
{"material": "a (101) superlattice of rutile TiO₂ and SnO₂, with 2 and 1 planes of cations in turn, stress-free", "wanted": "its permittivity, soft modes and gap, as a capacitor's dielectric", "series": ["a (hkl) superlattice of rutile TiO₂ and SnO₂, with 2 and 1 planes of cations in turn, stress-free: the layers' plane changes", "a (101) superlattice of rutile TiO₂ and SnO₂, stress-free: the number of planes of each changes", "a (101) superlattice of rutile TiO₂ and another oxide, with 2 and 1 planes of cations in turn, stress-free: that oxide changes"], "method": "Plane-wave PAW DFT in VASP 6.6.1 (a patched build, r10), at 0 K and without spin, in a neutral periodic cell, Ti₈Sn₄O₂₄. It has a cutoff of 600 eV, mostly the GW potentials, a correction for Pulay stress, and 18 k-points, moved a quarter of a step off Γ. The learned potential PET-MAD searched for distortions from 34 shaken starts, and PBEsol relaxed its lowest minimum. Each functional relaxed the atoms and the lattice itself, and went on downhill wherever a vibration at Γ was unstable, alone or with a strain, whose stiffness was taken from the learned potential. So only distortions with this cell's period were tried. Force constants are by central differences: along all 105 directions in PBEsol, and along the soft and polar ones (15 in r²SCAN+rVV10 and 19 in the LDA) in the others, with PBEsol's between the rest. Optical permittivities and Born charges are by perturbation theory, which VASP doesn't have for meta-GGAs. So each permittivity that is labelled r²SCAN+rVV10 has that functional's structure and forces, but PBEsol's optical part and Born charges on that structure. For fields of 1 MV/cm, the atoms are relaxed at fixed strain under the field's forces on their zero-field Born charges, with the symmetry that the field leaves. Gaps are on a finer mesh through Γ. A hybrid's is for the r²SCAN+rVV10 structure, as PBEsol's gap there plus the hybrid's change from it on a coarse mesh. The dielectric-dependent hybrid is PBE0 with its share of exact exchange set to 1 over PBEsol's mean optical permittivity there.", "definitions": "Permittivities are relative and at fixed strain, for one domain with classical ions at 0 K, and have no part from moving walls, hopping defects or carriers. a, b and c are the conventional axes of the ideal rutile structure, as this cell deforms them. Where it shears them, values along a, b and c are along the three perpendicular directions that lie nearest to them. A mean is a third of the trace. A numerical range is for every force constant being 0.1 eV/Å² stiffer or softer, and a permittivity is given as over a value where a direction that carries a dipole is too flat to resolve. The permittivity between two fields is the change in electric displacement over the change in field, each applied to the relaxed cell. An axis's soft mode is the lowest transverse vibration that gives at least a tenth of the ions' permittivity along it, or else the one that gives most. Where several give about a tenth, a slight change in the forces can change which that is. A negative frequency is an imaginary one. A polar distortion is one that allows a polarisation which the ions on their ideal sites wouldn't, and may be only a dopant's off-centring. Shifts are from the nearest ideal sites, less the anions' mean shift. Their polarisation has no part from the electrons, and includes that of the atoms that move around a dopant or vacancy, which isn't ferroelectricity. Space groups hold within 0.012 Å, and coordinations are Hoppe's effective ones. A cell's framework is the bonds of the cations on Ti's sites, up to 1.3 times each one's mean length. The cell counts as its phase while it keeps most of the ideal framework's bonds, gains few others, and keeps roughly its shape, so it may be tilted, distorted, or rebuilt around a dopant.", "known_errors": ["Against measurements, where the first method is judged by marks that were set beforehand. In these checks alone, a cell with any polar distortion counts as having a 1/ε of 0, since none of the measured crystals is ferroelectric.", "1/ε of rutile, anatase, SnO₂ and GeO₂ at room temperature, in r²SCAN+rVV10, PBEsol and the LDA: 7 values are off by a mean 27%, 31% and 21%, or with signs −23%, −31% and −19% (mark 20%). That misses.", "1/ε of rutile, titanates and BaZrO₃ under 50 K, in r²SCAN+rVV10, PBEsol and the LDA: 6 values are off by a mean 32%, 49% and 31%, or with signs −27%, −49% and −2.7% (mark 20%). That misses.", "1/ε between undoped oxides or their axes, in r²SCAN+rVV10, PBEsol and the LDA: 20 changes are off by 23%, 24% and 26% of their mean size (mark 50%); the sign is right in 20, 20 and 20 of 20 (mark 80%). That passes. Scored again afterwards, with each polar cell's own permittivity: 20 changes are off by 24%, 26% and 26% of their mean size; the sign is right in 20, 19 and 20 of 20.", "SrTiO₃'s permittivity between ±1 MV/cm at room temperature, from a fit that is probably extrapolated, and which of two directions in rutile a field lowers more, in r²SCAN+rVV10, PBEsol and the LDA: 1 value is off by 39%, 54% and 17%, or with signs 39%, 54% and 17% (mark 30%); the sign is right in 1, 1 and 1 of 1 (mark 100%). That misses.", "Undoped oxides' soft modes at room temperature, in r²SCAN+rVV10, PBEsol and the LDA: 11 values are off by a mean 17%, 27% and 15%, or with signs −14%, −27% and −9% (mark 15%). That misses.", "Undoped oxides' lattice constants at room temperature, in r²SCAN+rVV10, PBEsol and the LDA: 12 values are off by a mean 0.2%, 0.3% and 1.2%, or with signs −0.2%, −0.3% and −1.2% (mark 0.5%). That passes.", "Undoped oxides' optical permittivity, which for the first method is PBEsol's on its structure, in r²SCAN+rVV10, PBEsol and the LDA: 7 values are off by a mean 15%, 16% and 15%, or with signs 15%, 16% and 15% (mark 10%). That misses.", "Undoped oxides' gaps, mostly optical ones, in HSE06, the dielectric-dependent hybrid, r²SCAN+rVV10, PBEsol and the LDA: 18 values are off by a mean 8%, 6%, 29%, 42% and 40%, or with signs −2.6%, 3.0%, −29%, −42% and −40% (mark 10%); 11 changes are off by 38%, 20%, 38%, 48% and 43% of their mean size (mark 50%); the sign is right in 10, 11, 10, 9 and 10 of 11 (mark 80%). That passes.", "No superlattice has a check against measurements.", "Undoped rutile TiO₂ is much too soft here. Its permittivity in r²SCAN+rVV10 is about 270 along a and 440 along c, against a measured 90 and 167 at room temperature, and 115 and 251 at 4 K (Samara and Peercy). So it probably turns polar too readily with strain or dopants. In PBEsol even the stress-free crystal distorts, by its vibration at (½, ½, ¼), which the real one doesn't.", "A ferroelectric cell's permittivity is that of one frozen domain. So a dopant or strain that makes it more polar can lower it here, and yet raise it at room temperature, by bringing the Curie point nearer. No such permittivity has a check against measurements.", "A finer k-mesh moved a soft mode's force constant by up to 0.1 eV/Å² in rutile, anatase and SrTiO₃, which is about 3% of a permittivity of 100, and 30% of one of 1,000. Equivalent axes can differ by as much. Four cases were repeated whole on finer meshes, which moved their gaps by under 1%.", "In the first 63 repeats in Quantum ESPRESSO, with other potentials, PBEsol's 1/ε differed by a median 3%. Soft crystals differed more: KTaO₃'s permittivity was about 330 here and 2,500 there, and BaO's 109 and 75.", "The learned potential slightly favours polar forms. Of the first 135 cells that were searched again from another seed, two ended lower, by 1 and 4 meV per formula unit. "], "static_permittivity_normal_to_the_layers": {"r²SCAN+rVV10": 30.7, "PBEsol": 31.8, "LDA": 31.2}, "static_permittivity_along_a_b_c": {"r²SCAN+rVV10": [37.6, 51.8, 32.7], "PBEsol": [33.6, 47.2, 31.2], "LDA": [43.4, 56.2, 35.3]}, "mean_static_permittivity": {"r²SCAN+rVV10": 40.7, "PBEsol": 37.3, "LDA": 45.0}, "principal_static_permittivities": {"r²SCAN+rVV10": [30.6, 39.7, 51.8], "PBEsol": [31.2, 33.6, 47.2], "LDA": [31.2, 47.6, 56.2]}, "optical_permittivity_along_a_b_c": {"PBEsol on the r²SCAN+rVV10 structure": [5.75, 5.83, 6.76], "PBEsol": [5.6, 5.71, 6.68], "LDA": [5.82, 5.88, 6.81]}, "normal to the layers": {"static_permittivity's_numerical_range": {"r²SCAN+rVV10": [30.4, 30.9], "PBEsol": [31.5, 32.2], "LDA": [30.9, 31.5]}, "permittivity_between_fields_of_±1_MV_per_cm": {"r²SCAN+rVV10": 30.6, "PBEsol": 31.8, "LDA": 31.2}, "polarisation_gained_in_each_field_uC_per_cm2": {"r²SCAN+rVV10": [2.62, 2.62], "PBEsol": [2.73, 2.73], "LDA": [2.67, 2.67]}, "energy_stored_in_each_field_J_per_cm3": {"r²SCAN+rVV10": [1.3, 1.3], "PBEsol": [1.36, 1.36], "LDA": [1.34, 1.34]}}, "soft_mode_along_a_b_c_per_cm": {"r²SCAN+rVV10": [166, 123, 328], "PBEsol": [159, 118, 339], "LDA": [160, 122, 119]}, "its_share_of_the_ions'_permittivity": {"r²SCAN+rVV10": [0.38, 0.57, 0.21], "PBEsol": [0.31, 0.54, 0.72], "LDA": [0.43, 0.59, 0.1]}, "the_cell's_lowest_and_highest_optical_vibration_per_cm": {"PBEsol": [100, 776]}, "gap_eV": {"r²SCAN+rVV10": 2.59, "PBEsol": 2.2, "LDA": 2.11, "HSE06": 3.85, "dielectric-dependent hybrid": 3.76}, "dielectric-dependent_hybrid's_share_of_exact_exchange": 0.164, "space_group": {"r²SCAN+rVV10": "P2_1/c", "PBEsol": "P2_1/c", "LDA": "P2_1/c"}, "a_b_c_A": {"r²SCAN+rVV10": [4.645, 4.654, 3.048], "PBEsol": [4.665, 4.671, 3.046], "LDA": [4.609, 4.624, 3.025]}, "angles_deg": {"r²SCAN+rVV10": [90.0, 90.1, 90.0], "PBEsol": [90.0, 90.1, 90.0], "LDA": [90.0, 90.0, 90.0]}, "volume_per_formula_unit_A3": {"r²SCAN+rVV10": 32.95, "PBEsol": 33.19, "LDA": 32.23}, "mean_polar_shift_of_Ti_along_a_b_c_A": {"r²SCAN+rVV10": [0.0, 0.0, 0.0], "PBEsol": [0.0, 0.0, 0.0], "LDA": [0.0, 0.0, 0.0]}, "what_explains_them_in_r²SCAN+rVV10": {"by_element": {"Ti": {"mean_bond_A": 1.95, "shortest_bond_A": 1.887, "coordination": 5.6, "largest_shift_A": 0.15, "mean_PBEsol_born_charge_along_a_b_c_e": [5.5, 5.64, 6.43]}, "Sn": {"mean_bond_A": 2.048, "shortest_bond_A": 2.027, "coordination": 6.0, "largest_shift_A": 0.0, "mean_PBEsol_born_charge_along_a_b_c_e": [4.48, 4.45, 5.59]}, "O": {"largest_shift_A": 0.1, "mean_PBEsol_born_charge_along_a_b_c_e": [-2.58, -2.62, -3.07]}}, "framework's_bonds": {"ideal": 72, "lost": 0, "new": 0}, "valence_edge": {"over_the_mean_potential_at_the_oxygen_cores_eV": 122.68, "elements'_shares": {"O": 0.99}}, "conduction_edge": {"over_the_mean_potential_at_the_oxygen_cores_eV": 125.28, "elements'_shares": {"Ti": 0.85, "O": 0.11}}}, "changes": {"from": "rutile TiO₂, stress-free", "1000 over the mean static permittivity": {"r²SCAN+rVV10": 21.5, "PBEsol": 24.7, "LDA": 18.1, "methods_agree_on_the_sign": "yes"}, "the gap, in eV": {"r²SCAN+rVV10": 0.38, "PBEsol": 0.33, "LDA": 0.27, "HSE06": 0.45, "dielectric-dependent hybrid": 0.76, "methods_agree_on_the_sign": "yes"}}, "r²SCAN+rVV10_structure": {"cell_A": [[0.0, 4.654, 0.0], [4.641, 0.0, 6.094], [9.292, 0.0, -6.102]], "fractional_positions": {"Ti": "0.5093 0.0042 0.2371; 0.9907 0.0042 0.9871; 0.4907 0.3292 0.0962; 0.5093 0.0042 0.7371; 0.9907 0.0042 0.4871; 0.4907 0.3292 0.5962; 0.0093 0.3292 0.3462; 0.0093 0.3292 0.8462", "Sn": "0.5000 0.6667 0.4167; 0.0000 0.6667 0.1667; 0.5000 0.6667 0.9167; 0.0000 0.6667 0.6667", "O": "0.1934 0.1032 0.3520; 0.3066 0.1032 0.1020; 0.6934 0.2302 0.2313; 0.2017 0.4254 0.1907; 0.6852 0.5571 0.0709; 0.1852 0.7762 0.0124; 0.1934 0.1032 0.8520; 0.3066 0.1032 0.6020; 0.6934 0.2302 0.7313; 0.8066 0.2302 0.4813; 0.2017 0.4254 0.6907; 0.2983 0.4254 0.4407; 0.6852 0.5571 0.5709; 0.8148 0.5571 0.3209; 0.1852 0.7762 0.5124; 0.3148 0.7762 0.2624; 0.7017 0.9080 0.3927; 0.7983 0.9080 0.1427; 0.8066 0.2302 0.9813; 0.2983 0.4254 0.9407; 0.8148 0.5571 0.8209; 0.3148 0.7762 0.7624; 0.7017 0.9080 0.8927; 0.7983 0.9080 0.6427"}}, "run_times": ["a search with the learned potential PET-MAD, 3 runs (24 to 36 atoms): 56 to 63 s each on 16 vCPUs (AMD EPYC, Intel Xeon).", "PBEsol relaxation in VASP, 2 runs (36 atoms): 326 to 591 s each on 32 vCPUs (AMD EPYC, Intel Xeon).", "PBEsol forces on displaced atoms in VASP, 4 runs (36 atoms): 1,817 to 2,750 s each on 32 vCPUs (AMD EPYC).", "r²SCAN+rVV10 relaxation in VASP, 2 runs (36 atoms): 1,289 to 2,310 s each on 32 vCPUs (AMD EPYC).", "PBEsol permittivity and Born charges by perturbation theory in VASP, 2 runs (36 atoms): 3,948 to 4,360 s each on 32 vCPUs (AMD EPYC).", "r²SCAN+rVV10 forces on displaced atoms in VASP, 4 runs (36 atoms): 1,258 to 1,992 s each on 32 vCPUs (AMD EPYC).", "r²SCAN+rVV10 relaxation under constant forces in VASP (36 atoms): 1,975 s on 32 vCPUs (AMD EPYC).", "r²SCAN+rVV10 levels on a fine mesh in VASP (36 atoms): 452 s on 32 vCPUs (Intel Xeon).", "PBEsol relaxation under constant forces in VASP (36 atoms): 714 s on 32 vCPUs (AMD EPYC).", "PBEsol levels on a fine mesh in VASP, 2 runs (36 atoms): 386 to 403 s each on 32 vCPUs (AMD EPYC).", "LDA relaxation in VASP (36 atoms): 787 s on 32 vCPUs (AMD EPYC).", "LDA forces on displaced atoms in VASP, 3 runs (36 atoms): 630 to 2,387 s each on 32 vCPUs (AMD EPYC).", "LDA permittivity and Born charges by perturbation theory in VASP (36 atoms): 7,122 s on 32 vCPUs (Intel Xeon).", "LDA relaxation under constant forces in VASP (36 atoms): 596 s on 32 vCPUs (AMD EPYC).", "LDA levels on a fine mesh in VASP (36 atoms): 193 s on 32 vCPUs (Intel Xeon).", "HSE06 single point in VASP, 3 runs (24 to 36 atoms): 648 to 986 s each on 32 vCPUs (AMD EPYC, Intel Xeon).", "dielectric-dependent hybrid single point in VASP (36 atoms): 766 s on 32 vCPUs (AMD EPYC).", "PBEsol relaxation in VASP, 6 runs (24 atoms): 154 to 585 s each on 16 vCPUs (AMD EPYC, Intel Xeon).", "PBEsol forces on displaced atoms in VASP, 9 runs (24 atoms): 512 to 931 s each on 16 vCPUs (AMD EPYC, Intel Xeon).", "r²SCAN+rVV10 relaxation in VASP, 3 runs (24 atoms): 811 to 1,492 s each on 16 vCPUs (AMD EPYC).", "PBEsol permittivity and Born charges by perturbation theory in VASP, 2 runs (24 atoms): 1,226 to 1,533 s each on 16 vCPUs (AMD EPYC).", "r²SCAN+rVV10 forces on displaced atoms in VASP, 4 runs (24 atoms): 730 to 854 s each on 16 vCPUs (Intel Xeon).", "LDA relaxation in VASP, 2 runs (24 atoms): 320 to 877 s each on 16 vCPUs (AMD EPYC).", "LDA forces on displaced atoms in VASP, 2 runs (24 atoms): 286 to 532 s each on 16 vCPUs (AMD EPYC, Intel Xeon).", "PBEsol levels on a fine mesh in VASP, 2 runs (24 atoms): 229 to 295 s each on 16 vCPUs (AMD EPYC, Intel Xeon)."]}